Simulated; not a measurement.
{"formula": "ZrTi2Pd4Sb4", "space_group": "Pm", "property": "magnetic moments under pressure", "method": {"name": "r²SCAN, from cells of slightly less and more volume with the shape and atoms relaxed, at 0 K", "program": "dft", "known_error": "In our tests of r²SCAN on three strongly magnetic metals, the net moment's fall with pressure was within 12% of the measured one in two of them, but three times too small in YFe₂, and in 29 crystals whose d ln m/d ln V was 1 or more, another meta-GGA found no magnetic order in half, and typically differed by a factor of two in the rest."}, "notes": ["The values leave out spin–orbit coupling."], "caution": "The crystal's structure or ground state is in some doubt; see the notes after the results.", "values": {"log_moment_slope_with_log_volume": 4.72, "hydrostatic_bulk_modulus_GPa": 109}, "structure": {"cell": {"a": 6.658, "b": 4.165, "c": 7.917, "beta": 90.47}, "sites": [["Zr", "1a", 0, 0, 0], ["Ti", "1b", 0.0835, 0.5, 0.4005], ["Ti", "1b", 0.5642, 0.5, 0.4959], ["Pd", "1a", 0.3869, 0, 0.2691], ["Pd", "1a", 0.9064, 0, 0.6403], ["Pd", "1b", 0.1589, 0.5, 0.7605], ["Pd", "1b", 0.6924, 0.5, 0.1357], ["Sb", "1a", 0.3123, 0, 0.5968], ["Sb", "1a", 0.7959, 0, 0.3256], ["Sb", "1b", 0.2927, 0.5, 0.0819], ["Sb", "1b", 0.745, 0.5, 0.8073]], "relaxed_in": "r²SCAN", "starting_structure": "a calculated one from the Open Quantum Materials Database"}, "ground_state": {"method": "r²SCAN", "program": "dft", "energy_above_hull_meV_per_atom": 85, "magnetic_order": "antiferromagnetic"}, "notes_on_the_results": {"notes": ["With 2% less and more volume (steps of 0.02 in ln V), and the shape and atoms relaxed, in the same magnetic order, the pressure changes by +2.29 and −2.08 GPa, which is a bulk modulus of 109 GPa. Each 1% of volume changes a by 0.49%, b by 0.34% and c by 0.18%, and the angles too.", "The integral of the spin density's size, which is 0.12 μB per atom, changes by −9.24% when squeezed and by +9.63% when stretched, so d ln m/d ln V is 4.72.", "The remaining notes are on the crystal's structure and ground state.", "Only some starts reach its moments, and DFT often gives such a metal moments that the real one lacks, so this one's may not be real."]}, "run_times": {"this_property": ["r²SCAN relaxation in a fixed cell, 7 runs (22 atoms, 192 k-points, spin-polarised): from 1.9 min (3 steps) to 11 min (4 steps) on 16 vCPUs, summing to 55 min."]}}